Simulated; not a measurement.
{"step": "Sc(acac)3* → Sc(acac)2* + acac*", "covered_by": "Sc*, 21 in the cell, or 10.3 a nm²", "abbreviations": {"acac": "acetylacetonate, C5H7O2"}, "face": "Al₃Sc(111)", "about": "Part of a network of reactions for the thermal atomic layer deposition of Al3Sc on itself. The slab was cut from the crystal at rev-vdW-DF2's lattice (a = 4.094 Å), and is 7.3 Å thick, with its lowest 50% of atoms held and Al and Sc outermost. In rev-vdW-DF2 it had the lowest surface energy of 9 endings of 5 low-index faces that aren't polar, each in its smallest cell, at chemical potentials midway between those of the film's equilibria with its two neighbouring solids. In rev-vdW-DF2's tests of this slab with Cl, CO and an adatom, a finer k-mesh than the energies' moved an energy of adsorption by up to 0.03 eV (2.3%), a wider cell (where the site was the same) by 0.04 eV (2.8%), and more held layers by 0.11 eV (7.6%), where the percentages are of those energies' mean size.", "method": "Plane-wave PAW DFT in our DFT code. rev-vdW-DF2 made the structures and vibrations, from starts that learned potentials proposed, and r²SCAN+rVV10, optB88-vdW and RPBE are single points on those structures. optB88-vdW is close kin to rev-vdW-DF2, so their agreement shows little. RPBE has no dispersion, so it binds large fragments too weakly, to the slab and to each other. A star marks what is adsorbed. Energies are electronic, with no zero-point energy unless they say so. PET-MAD ran with D3 dispersion. The slab is Al84Sc28, with its lowest 56 atoms held, in a cell of 2.03 nm² by 27.5 Å, with a dipole correction. Its k-mesh is 2×2 shifted for structures and 2×2 shifted for energies, which are extrapolated from a Gaussian smearing of 0.2 eV. Each energy had a search for lower electronic states. rev-vdW-DF2's also tested for a magnet, and the other methods have spin only where it found one. But r²SCAN+rVV10, which favours magnets, was tried with spin on this layer in any case. In a bond or a structure the slab's atoms are marked (s) and the layer's (l), and z is from the slab's highest atom under the layer alone. Atoms count as bonded within 1.22 times the sum of their covalent radii plus 0.1 Å, and hollows of different stacking aren't told apart. Wavenumbers are with the slab held still, so by the reduced mass the stretch of a bond to one of its atoms is too low, by up to about half where that atom is much the lighter. The layer is held still too, so the stretch of a heavy atom's bond to one of its light atoms can be several times too low. The layer serves as the surface. Its atoms stay near their places in the lowest arrangement found in which all touch the slab, and none of the slab's moves by over about 1.8 Å. Each energy is taken against that layer alone. Whatever the equation names is added to the whole layer. Whether such a layer would form, or last at a process's temperature, isn't tested here. Each reactant and product is at its lowest found, in a cell of its own with the whole layer.", "the_layer_alone_in_rev-vdW-DF2": {"copies_by_their_bonds": {"Sc to 3 Al": 14, "Sc to 1 Sc": 7}, "contacts_of_bonding_length_between_copies": {"Sc–Sc": 63}}, "search": "The learned potential PET-MAD began 32 scans, and refined the lowest. DFT tried 3 of its lowest paths, and a lower one may exist. Moves between sites are taken to be faster than the step.", "known_errors": ["Against 15 barriers of small molecules on Ru, Rh, Ir and NiAl, derived from measurements (three are those of functionals that match molecular beams, one of them RPBE), the mean absolute error was 0.41 eV (46% of the mean size) in rev-vdW-DF2, 0.50 (55%) in r²SCAN+rVV10, 0.35 (39%) in optB88-vdW and 0.16 (18%) in RPBE. On average rev-vdW-DF2 put the 7 from the gas 0.56 eV (77%) too low, the 5 splittings on the surface 0.29 eV (31%) too low and the 3 recombinations 0.28 eV (22%) too high. In rev-vdW-DF2, 29 differences between them of over 0.2 eV (0.87 on average) were 58% off, and 86% had the right sign. So rev-vdW-DF2 missed our pass mark (0.2 eV and 25%, with differences under 50% off and 85% right in sign). RPBE met it. Trends between faces are barely tested. No measured case had a halogen, a precursor or a large ligand, or was on Mo or a silicide.", "In all 26 whole reactions that were checked against tabulated enthalpies (of metal halides, carbonyls and RuO₄), all four methods put the way from the gaseous precursor to the film too far uphill, by a mean 1.6 to 1.9 eV a molecule (47% to 57% of the mean size). Their spread doesn't show this error, and how it's shared among the steps is unknown.", "That check is of clean faces. Among spectators only two values were checked, water's binding among O on Ru and CO's barrier to burning among O on Rh (with 0.44 of a layer, against the measured 0.5), and the mean absolute error was 0.18 eV (20% of the mean size) in rev-vdW-DF2, 0.33 (37%) in r²SCAN+rVV10, 0.18 (21%) in optB88-vdW and 0.27 (30%) in RPBE. These are too few for a pass.", "A lower arrangement may exist. A fragment that is no step's reactant has seldom had such a start.", "Of 161 random states and tops on covered faces, a search twice as long from another seed found one lower by over 0.1 eV for 29 (18%), by 1.12 eV at most, and only a higher one for 25. It found one for 1 of the 2 that had none.", "In 14 random cases with no spin in the narrower cells, VASP's r²SCAN+rVV10 gave the saddles' heights over their two ends within 0.008 eV of this program's on average (1.0% of their mean size), and 0.04 eV at worst."], "outcome": "The top is a saddle that was converged on DFT's forces, with a negative curvature along its mode. DFT relaxations from its two sides gave the structures before and after it. Those could stop at 0.05 eV/Å, so either may be a shelf and no true minimum.", "top_above_the_reactants_eV": {"covered": {"rev-vdW-DF2": 0.4, "r²SCAN+rVV10": 0.49, "optB88-vdW": 0.4, "RPBE": 0.64, "range": "0.24 eV, 50% of their mean size (0.09 eV without RPBE)"}, "clean": {"rev-vdW-DF2": 0.54, "r²SCAN+rVV10": 0.72, "optB88-vdW": 0.58, "RPBE": 0.24}}, "top_above_the_free_molecule_eV": {"covered": {"rev-vdW-DF2": -11.19, "r²SCAN+rVV10": -11.68, "optB88-vdW": -11.58, "RPBE": -5.8, "range": "5.88 eV, 58% of their mean size (0.49 eV without RPBE)", "signs": "agree"}, "clean": {"rev-vdW-DF2": -2.37, "r²SCAN+rVV10": -2.38, "optB88-vdW": -2.57, "RPBE": 0.96}}, "rise_of_the_top_from_the_clean_face_eV": {"rev-vdW-DF2": -8.81, "r²SCAN+rVV10": -9.3, "optB88-vdW": -9.02, "RPBE": -6.75, "range": "2.55 eV, 30% of their mean size (0.49 eV without RPBE)", "signs": "agree"}, "rates": {"about": "By transition-state theory, at kT/h over the highest in free energy of the top and the two sides, with no tunnelling, diffusion or count of equivalent paths. Where two fragments meet, a constant is per site, and is to be multiplied by both coverages. The adsorbate's atoms vibrate harmonically on a rigid slab, with imaginary modes and those under 50 cm⁻¹ raised to that, which understates the entropy of what is loosely bound. They leave out the layer's own vibrations and the entropy of its arrangements. The products apart have no energy here, so no rise to them is counted.", "°C": [200, 300, 400], "forward": {"rev-vdW-DF2_zero_point_change_to_the_top_eV": -0.06, "rev-vdW-DF2_prefactor_over_the_top_at_300_°C_per_s": "9.1e+12", "log10_rate_constant_per_s": {"rev-vdW-DF2": [9.3, 10.0, 10.5], "r²SCAN+rVV10": [8.3, 9.2, 9.8], "optB88-vdW": [9.3, 10.0, 10.5], "RPBE": [6.7, 7.9, 8.7], "range": [2.6, 2.1, 1.8], "range_without_RPBE": [1.0, 0.8, 0.7]}}, "from_the_gas": {"about": "Of an ideal gas that is trapped at every collision, and then either leaves or takes this step, on 15 sites a nm².", "collisions_per_site_and_s_at_10_Pa": [4400.0, 4000.0, 3700.0], "log10_chance_per_collision": {"rev-vdW-DF2": [0.0, 0.0, 0.0], "r²SCAN+rVV10": [0.0, 0.0, 0.0], "optB88-vdW": [0.0, 0.0, 0.0], "RPBE": [0.0, 0.0, 0.0], "range": [0.0, 0.0, 0.0], "range_without_RPBE": [0.0, 0.0, 0.0]}}}, "in_rev-vdW-DF2": {"apart": {"Sc(acac)3*": "Sc to 4 Sc; C to 1 Sc (×2); O to 1 Sc; C to 2 Sc (×2); H to 1 Sc (×3); O to 2 Sc (×3); C to 3 Sc (×6); O to 3 Sc (×2)"}, "along_the_path": {"before": {"eV_against_the_top_on_the_structures_mesh": 0.0, "parting_Sc1–O29_Å": 2.35, "bonded": "Sc to 4 Sc; C to 2 Sc (×2); O to 1 Sc (×2); C to 1 Sc (×2); H to 1 Sc (×3); O to 2 Sc; C to 3 Sc (×6); O to 3 Sc (×3)"}, "top": {"eV_against_the_top_on_the_structures_mesh": 0.0, "parting_Sc1–O29_Å": 2.51, "bonded": "Sc to 4 Sc; C to 2 Sc (×2); O to 1 Sc (×2); C to 1 Sc (×2); H to 1 Sc (×3); O to 2 Sc; C to 3 Sc (×6); O to 3 Sc (×3)"}, "after": {"eV_against_the_top_on_the_structures_mesh": -0.08, "parting_Sc1–O29_Å": 3.23, "bonded": "Sc to 4 Sc; C to 1 Sc (×3); C to 3 Sc (×7); O to 1 Sc (×2); C to 2 Sc; H to 1 Sc (×2); O to 2 Sc; O to 3 Sc (×3)"}}, "at_the_top": {"bonds_to_the_slab_Å": {"Sc1–Sc(l)": [2.8, 3.19, 3.21, 3.54], "C6–Sc(l)": [2.38, 2.53], "O7–Sc(l)": [2.04], "C8–Sc(l)": [2.25], "C10–Sc(l)": [2.33, 2.4], "C11–Sc(l)": [2.68], "H12–Sc(l)": [2.26], "O15–Sc(l)": [2.21, 2.24], "C20–Sc(l)": [2.4, 2.5, 2.68], "O21–Sc(l)": [2.11, 2.12, 2.21], "C22–Sc(l)": [2.33, 2.34, 2.5], "H23–Sc(l)": [2.28], "C24–Sc(l)": [2.35, 2.62, 2.63], "O29–Sc(l)": [2.1, 2.3, 2.55], "C34–Sc(l)": [2.47, 2.47, 2.57], "O35–Sc(l)": [2.21], "C36–Sc(l)": [2.28, 2.44, 2.61], "H37–Sc(l)": [2.23], "C38–Sc(l)": [2.45, 2.45, 2.7], "O43–Sc(l)": [2.12, 2.14, 2.15]}, "own_bonds_Å": {"C2–C6": 1.52, "Sc1–O7": 2.05, "C6–O7": 1.5, "C6–C8": 1.46, "C8–C10": 1.47, "C10–C11": 1.52, "Sc1–O15": 2.17, "C10–O15": 1.47, "C16–C20": 1.52, "C20–O21": 1.47, "C20–C22": 1.55, "C22–C24": 1.53, "C24–C25": 1.52, "Sc1–O29": 2.51, "C24–O29": 1.5, "C30–C34": 1.52, "Sc1–O35": 2.04, "C34–O35": 1.44, "C34–C36": 1.53, "C36–C38": 1.54, "C38–C39": 1.52, "C38–O43": 1.46}, "bader_charge_e": -8.29, "bader_charges_e": {"Sc1": 1.29, "C2": -0.04, "C6": -0.11, "O7": -1.13, "C8": -0.29, "C10": -0.07, "C11": -0.01, "O15": -1.22, "C16": 0.02, "C20": -0.03, "O21": -1.25, "C22": -0.61, "C24": -0.11, "C25": 0.01, "O29": -1.2, "C30": -0.02, "C34": -0.05, "O35": -1.22, "C36": -0.59, "C38": -0.01, "C39": 0.03, "O43": -1.27}, "work_function_eV": {"the_layer_alone": 3.72, "with_it": 3.13}, "moment_of_the_cell_μB": 0.23, "wavenumbers_cm-1": "67 90 101 113 117 124 131 133 141 145 151 161 171 183 191 200 209 212 226 231 231 235 245 248 256 261 262 268 269 276 301 309 315 335 347 350 378 382 395 403 416 431 438 439 462 465 466 477 489 491 504 562 627 636 640 643 680 695 709 730 750 758 832 844 879 879 902 927 952 967 978 980 984 1006 1006 1021 1022 1040 1059 1065 1070 1086 1088 1089 1111 1152 1184 1264 1281 1316 1326 1343 1349 1350 1362 1363 1376 1380 1407 1411 1412 1414 1425 1425 1433 1438 1441 1466 2704 2704 2750 2768 2787 2848 2869 2876 2877 2879 2881 2919 2921 2931 2937 2958 2979 2986 2990 3007 3019", "structure_Å": "Sc1 0.00 0.00 4.78; C2 0.38 4.41 5.13; H3 0.43 4.30 6.23; H4 -0.22 5.33 4.93; H5 1.43 4.60 4.79; C6 -0.27 3.20 4.47; O7 0.51 1.99 4.88; C8 -1.70 3.16 4.70; H9 -2.11 3.84 5.45; C10 -2.55 2.00 4.41; C11 -3.50 1.62 5.55; H12 -4.32 0.91 5.29; H13 -2.94 1.15 6.38; H14 -4.00 2.52 5.92; O15 -1.84 0.79 3.95; C16 -4.84 -2.53 5.60; H17 -5.81 -2.00 5.63; H18 -4.10 -1.94 6.18; H19 -4.98 -3.50 6.11; C20 -4.40 -2.76 4.16; O21 -4.23 -1.45 3.52; C22 -3.15 -3.65 3.93; H23 -3.31 -4.62 4.48; C24 -1.71 -3.24 4.25; C25 -1.34 -3.35 5.72; H26 -1.57 -4.36 6.10; H27 -0.26 -3.17 5.91; H28 -1.90 -2.61 6.33; O29 -1.39 -1.84 3.79; C30 2.90 -3.33 5.23; H31 2.01 -3.96 5.43; H32 3.67 -4.02 4.82; H33 3.30 -2.96 6.19; C34 2.58 -2.16 4.30; O35 1.41 -1.46 4.75; C36 3.86 -1.37 4.01; H37 4.68 -1.82 4.63; C38 4.07 0.15 4.16; C39 4.21 0.64 5.59; H40 5.05 0.13 6.09; H41 4.42 1.72 5.61; H42 3.29 0.46 6.18; O43 3.03 0.94 3.50; Sc(l) -0.85 -0.01 2.11; Sc(l) 2.36 -0.65 2.23; Sc(l) 1.45 2.29 3.10; Sc(l) 0.41 -2.82 3.32; Sc(l) -1.80 3.16 2.45; Sc(l) -3.87 0.59 3.10; Sc(l) -4.96 -4.72 2.91; Sc(l) -6.03 -1.89 2.48; Sc(l) -2.81 -2.30 2.05; Sc(l) -1.79 -5.22 2.53; Sc(l) 3.61 -3.46 2.47; Sc(l) 5.81 -1.01 2.88; Sc(l) 4.69 1.83 2.48"}}, "notes": ["Sc(acac)3* is bound differently on the clean face (Sc to 3 Al; C to 1 Sc (×2); O to 1 Al (×2); C to 1 Al and 1 Sc; C to 1 Al; O to 1 Al and 1 Sc; O to 1 Sc), so the two faces' values are of unlike states.", "The two faces' tops are bound in unlike ways, so their difference includes a change of path."], "doubts": ["Some of these results are doubtful; see the notes after them."], "notes_on_the_results": {"doubts": ["Sc(acac)3* moves an atom of the slab or the layer by 1.01 Å, so it doesn't simply lie on the face as that was cut.", "Sc(acac)3* has a moment in r²SCAN+rVV10 that differs from rev-vdW-DF2's by over 2 μB, so that energy may include the slab's own magnetism.", "On PET-MAD 14 of 112 starts of Sc(acac)3* broke up, so it may split as it lands. Its state is only the lowest that stayed whole.", "On a rigid slab the saddle has no imaginary mode, so its lowest one is left out of the rates.", "The layer alone has a moment in r²SCAN+rVV10 that differs from rev-vdW-DF2's by over 2 μB, so that energy may include the slab's own magnetism."]}, "run_times": ["a search for a fragment's layers with the learned potential PET-MAD (147 atoms): 5,693 s on 16 vCPUs (Intel Xeon).", "anneals by molecular dynamics, and relaxations with a learned potential, and not DFT (133 atoms): 142 s on one shared H100.", "relaxations with a learned potential, and not DFT (133 atoms): 1 s on one shared H100.", "rev-vdW-DF2 relaxation of a slab in our DFT code, 4 runs (133 atoms): 259 to 1,219 s each on 16 vCPUs (AMD EPYC, Intel Xeon).", "rev-vdW-DF2 single point on a slab in our DFT code, with a search for lower electronic states, 4 runs (133 to 176 atoms): 81 to 927 s each on 16 vCPUs (AMD EPYC, Intel Xeon).", "a search for a fragment's poses with the learned potential PET-MAD (176 atoms): 4,554 s on 16 vCPUs (AMD EPYC).", "a search for a step's saddles with the learned potential PET-MAD (176 atoms): 3,591 s on 16 vCPUs (AMD EPYC).", "a run of our DFT code that needed more memory (176 atoms): 13,123 s on 16 vCPUs (AMD EPYC).", "rev-vdW-DF2 search for a saddle and its ends in our DFT code, with the learned potential PET-MAD choosing the steps (176 atoms): 25,626 s on 32 vCPUs (Intel Xeon).", "r²SCAN+rVV10 single point on a slab in our DFT code, with a search for lower electronic states, 3 runs (133 to 176 atoms): 381 to 9,356 s each on 16 vCPUs (AMD EPYC, Intel Xeon).", "optB88-vdW single point on a slab in our DFT code, with a search for lower electronic states, 2 runs (133 to 176 atoms): 54 to 677 s each on 16 vCPUs (AMD EPYC).", "RPBE single point on a slab in our DFT code, with a search for lower electronic states, 2 runs (133 to 176 atoms): 66 to 610 s each on 16 vCPUs (AMD EPYC, Intel Xeon).", "rev-vdW-DF2 force constants of an adsorbate by finite differences in our DFT code, 8 runs (176 atoms): 2,097 to 7,698 s each on 16 vCPUs (AMD EPYC, Intel Xeon)."]}